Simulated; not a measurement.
{"material": "amorphous La₀.₅Si₀.₅O₁.₅N₀.₁₇ on monolayer MoTe₂", "family": "amorphous insulators on monolayer channels", "design": {"channel": "MoTe2", "host": "Si", "guest": "La", "share": 0.5, "nitrogen": 0.1}, "what": "one cell of amorphous La₀.₅Si₀.₅O₁.₅N₀.₁₇", "formula": "La19N7O56Si19", "method": "Quenched from the melt with the learned potential PET-MAD, which also gave the vibrations, and relaxed with its cell in r²SCAN (our DFT code). The gap with vibrations is from one snapshot, so its difference from the gap at rest is noisy. A gap is at Γ. It passes over one filled level for every 20 anions, and up to as many empty ones that are spread over fewer than ten atoms. The optical permittivity is from r²SCAN in VASP.", "check_against_measurements": {"summary": "This method failed its check, against 20 barriers for holes by photoemission on MoS₂ and WS₂ of one or more layers. A change of insulator was 1.31 eV off (root mean square), where 0.5 was allowed and predicting no change gives 1.28. The values were 1.0 eV off, and the worst, one each of TiO₂ and ZnO, 2.5 eV. Three changes of channel on silica were 0.95 eV off, against 0.57. Six conduction edges by internal photoemission were from 0.4 eV too low to 1.4 eV too high. These figures are from before hydrogen was tethered to the anions in the melt. The channel's gap, which the barrier for electrons subtracts, is unchecked, as are the density, the permittivity and the bonds.", "properties": {}}, "caveats": ["By our own rule, a cell is partly crystallised if its cations' strongest Bragg peak is over half a perfect crystal's. Glassy ones have 0.15 to 0.4 of it, and some lie between.", "The hybrid's gaps of these glasses can miss those of real films by about 2 eV either way. Silica's is 9.9 eV against a measured 8.9 (Afanas'ev and Stesmans, 2000)."], "quench_ps": 13.8, "partly_crystallised": false, "density_g_cm3": 4.623, "optical_permittivity_zz": 3.451, "gap_ev": {"r2scan": 3.976, "hse06": 4.881, "dielectric_dependent_pbe0": 5.952, "dielectric_dependent_pbe0_with_vibrations": 5.641}, "cations": {"La": {"anions_around": 6.947, "median_bond_angstrom": 2.533}, "Si": {"anions_around": 4.0, "median_bond_angstrom": 1.645}}, "largest_force_left_ev_angstrom": 1.471, "structure_from_learned_potential": {"lattice_angstrom": [[11.509, 0.0, 0.0], [0.0, 11.509, 0.0], [0.0, 0.0, 11.509]], "sites_fractional": [["O", 0.0763, 0.6468, 0.3226], ["O", 0.6969, 0.8827, 0.0534], ["O", 0.1415, 0.4944, 0.1648], ["O", 0.154, 0.9284, 0.369], ["Si", 0.2971, 0.3143, 0.5659], ["O", 0.7566, 0.122, 0.2144], ["O", 0.7737, 0.656, 0.5744], ["O", 0.3241, 0.652, 0.1892], ["N", 0.6, 0.0139, 0.7238], ["La", 0.0641, 0.3929, 0.8589], ["La", 0.2642, 0.1129, 0.3548], ["O", 0.7702, 0.0928, 0.57], ["O", 0.5885, 0.8965, 0.4484], ["La", 0.512, 0.8483, 0.6454], ["O", 0.017, 0.4261, 0.3536], ["O", 0.9683, 0.0658, 0.3122], ["La", 0.1649, 0.1032, 0.6937], ["O", 0.1143, 0.5947, 0.7691], ["O", 0.5528, 0.4596, 0.4353], ["O", 0.4807, 0.3334, 0.971], ["Si", 0.4248, 0.7465, 0.2005], ["Si", 0.0405, 0.525, 0.2567], ["Si", 0.9298, 0.1347, 0.8407], ["La", 0.3353, 0.5542, 0.7557], ["O", 0.6079, 0.5349, 0.9853], ["La", 0.3016, 0.4575, 0.2866], ["Si", 0.7837, 0.7475, 0.6795], ["Si", 0.7438, 0.0161, 0.687], ["O", 0.3695, 0.9269, 0.5051], ["O", 0.3529, 0.5858, 0.4434], ["Si", 0.0087, 0.6104, 0.6801], ["N", 0.8829, 0.2235, 0.9493], ["O", 0.4812, 0.4387, 0.1799], ["Si", 0.8103, 0.8283, 0.1164], ["La", 0.9745, 0.1127, 0.113], ["O", 0.2776, 0.1726, 0.9263], ["La", 0.2184, 0.6336, 0.0134], ["La", 0.8918, 0.6962, 0.4061], ["Si", 0.6914, 0.4216, 0.4257], ["Si", 0.2255, 0.2174, 0.0498], ["O", 0.3467, 0.1997, 0.6372], ["La", 0.2133, 0.7555, 0.4621], ["N", 0.0914, 0.1113, 0.5024], ["O", 0.6961, 0.3192, 0.327], ["Si", 0.4577, 0.5274, 0.5174], ["Si", 0.5722, 0.4226, 0.9117], ["La", 0.6703, 0.5384, 0.1849], ["Si", 0.8093, 0.3435, 0.9779], ["N", 0.8773, 0.4738, 0.9618], ["O", 0.9128, 0.713, 0.736], ["O", 0.3002, 0.7516, 0.6702], ["O", 0.0418, 0.0594, 0.9041], ["O", 0.6932, 0.3473, 0.8891], ["O", 0.9401, 0.4852, 0.6774], ["O", 0.554, 0.697, 0.1753], ["O", 0.8009, 0.6906, 0.0581], ["N", 0.2719, 0.3017, 0.4229], ["O", 0.9952, 0.2195, 0.7431], ["O", 0.7576, 0.3382, 0.1145], ["O", 0.4747, 0.0385, 0.9676], ["Si", 0.2376, 0.8475, 0.7519], ["La", 0.4786, 0.1494, 0.8006], ["O", 0.1213, 0.898, 0.6921], ["O", 0.4129, 0.8514, 0.1059], ["Si", 0.4648, 0.3168, 0.1122], ["O", 0.7634, 0.8764, 0.6308], ["O", 0.8003, 0.8179, 0.2561], ["Si", 0.4599, 0.9175, 0.3979], ["O", 0.016, 0.6678, 0.9939], ["O", 0.1928, 0.8158, 0.8854], ["O", 0.3257, 0.2851, 0.131], ["O", 0.4001, 0.6816, 0.8972], ["O", 0.9458, 0.899, 0.4593], ["O", 0.3301, 0.9566, 0.7722], ["O", 0.5151, 0.6147, 0.6086], ["O", 0.7483, 0.3796, 0.5447], ["O", 0.1755, 0.3453, 0.6389], ["O", 0.2435, 0.4683, 0.9128], ["O", 0.53, 0.4504, 0.7834], ["La", 0.9805, 0.8635, 0.8722], ["La", 0.7235, 0.4958, 0.7022], ["O", 0.923, 0.9008, 0.072], ["O", 0.3917, 0.4221, 0.5921], ["O", 0.6861, 0.7165, 0.776], ["N", 0.5574, 0.2184, 0.1593], ["La", 0.575, 0.7373, 0.9551], ["O", 0.4516, 0.0264, 0.3105], ["La", 0.7747, 0.0017, 0.4012], ["La", 0.5677, 0.0139, 0.135], ["Si", 0.0394, 0.9996, 0.4189], ["La", 0.0068, 0.3111, 0.5212], ["N", 0.8488, 0.0249, 0.7898], ["O", 0.4114, 0.8007, 0.3308], ["O", 0.7544, 0.5336, 0.3684], ["O", 0.9196, 0.5567, 0.1825], ["La", 0.2916, 0.9701, 0.9887], ["O", 0.2009, 0.1002, 0.1333], ["O", 0.1025, 0.2792, 0.0406], ["Si", 0.6914, 0.2459, 0.205], ["Si", 0.9099, 0.5921, 0.041], ["O", 0.0447, 0.6607, 0.5544]]}, "structure_after_r2scan": {"lattice_angstrom": [[11.146, 0.098, 0.005], [0.098, 10.898, -0.03], [0.005, -0.03, 12.324]], "sites_fractional": [["O", 0.0432, 0.6924, 0.3123], ["O", 0.7047, 0.876, 0.0529], ["O", 0.1862, 0.5617, 0.1699], ["O", 0.1298, 0.9525, 0.4338], ["Si", 0.3146, 0.2756, 0.5665], ["O", 0.7585, 0.1194, 0.2069], ["O", 0.7717, 0.6568, 0.561], ["O", 0.3317, 0.6879, 0.3026], ["N", 0.5927, 0.9544, 0.7667], ["La", 0.0658, 0.4025, 0.8514], ["La", 0.2658, 0.0846, 0.3285], ["O", 0.7132, 0.1172, 0.6467], ["O", 0.6223, 0.907, 0.4756], ["La", 0.5129, 0.8177, 0.633], ["O", 0.088, 0.4567, 0.3292], ["O", 0.0437, 0.1316, 0.3189], ["La", 0.1285, 0.095, 0.6794], ["O", 0.1221, 0.5842, 0.7301], ["O", 0.5254, 0.4605, 0.4048], ["O", 0.4732, 0.3598, 0.9736], ["Si", 0.403, 0.7769, 0.2236], ["Si", 0.0638, 0.5671, 0.2418], ["Si", 0.931, 0.1119, 0.8793], ["La", 0.3377, 0.5389, 0.7307], ["O", 0.6129, 0.556, 0.9766], ["La", 0.3082, 0.4549, 0.3007], ["Si", 0.786, 0.7396, 0.6683], ["Si", 0.735, 0.9988, 0.7274], ["O", 0.3867, 0.8877, 0.4621], ["O", 0.3204, 0.5515, 0.4865], ["Si", 0.0064, 0.6003, 0.6545], ["N", 0.8645, 0.1909, 0.9822], ["O", 0.4842, 0.4581, 0.1736], ["Si", 0.8225, 0.8134, 0.108], ["La", 0.9695, 0.1053, 0.1317], ["O", 0.291, 0.1695, 0.9475], ["La", 0.2761, 0.6138, 0.0024], ["La", 0.8611, 0.739, 0.4003], ["Si", 0.6723, 0.4256, 0.3951], ["Si", 0.2227, 0.2318, 0.0518], ["O", 0.3507, 0.1541, 0.6377], ["La", 0.2079, 0.748, 0.4597], ["N", 0.9983, 0.1452, 0.5372], ["O", 0.6807, 0.305, 0.316], ["Si", 0.4524, 0.499, 0.5152], ["Si", 0.5773, 0.4349, 0.9098], ["La", 0.6534, 0.5889, 0.1625], ["Si", 0.8049, 0.3315, 0.9869], ["N", 0.8862, 0.4543, 0.9567], ["O", 0.9136, 0.697, 0.7251], ["O", 0.3036, 0.7597, 0.6646], ["O", 0.0457, 0.0293, 0.9354], ["O", 0.6905, 0.3366, 0.8998], ["O", 0.9386, 0.4681, 0.6519], ["O", 0.4589, 0.7179, 0.1121], ["O", 0.8352, 0.6878, 0.0286], ["N", 0.2718, 0.2682, 0.4337], ["O", 0.9997, 0.2055, 0.7948], ["O", 0.7486, 0.3536, 0.1153], ["O", 0.4703, 0.9777, 0.9805], ["Si", 0.2375, 0.8399, 0.7617], ["La", 0.4629, 0.1167, 0.8155], ["O", 0.1067, 0.8836, 0.7158], ["O", 0.3373, 0.9074, 0.1924], ["Si", 0.4633, 0.3336, 0.1034], ["O", 0.7802, 0.8832, 0.6406], ["O", 0.7804, 0.7643, 0.225], ["Si", 0.5077, 0.9177, 0.3956], ["O", 0.0543, 0.6238, 0.9732], ["O", 0.2019, 0.7933, 0.886], ["O", 0.3192, 0.3106, 0.1273], ["O", 0.4142, 0.6844, 0.8559], ["O", 0.8862, 0.9691, 0.4053], ["O", 0.3157, 0.9629, 0.7861], ["O", 0.5249, 0.5896, 0.5927], ["O", 0.7207, 0.3719, 0.5087], ["O", 0.1966, 0.3326, 0.636], ["O", 0.2609, 0.4644, 0.8861], ["O", 0.5378, 0.4494, 0.7855], ["La", 0.9842, 0.8277, 0.8816], ["La", 0.7125, 0.4719, 0.6745], ["O", 0.9417, 0.8908, 0.0953], ["O", 0.4289, 0.3737, 0.5869], ["O", 0.6808, 0.6971, 0.7495], ["N", 0.5493, 0.2162, 0.142], ["La", 0.578, 0.7821, 0.9123], ["O", 0.5048, 0.0535, 0.3433], ["La", 0.7295, 0.1071, 0.468], ["La", 0.5686, 0.0001, 0.1483], ["Si", 0.0096, 0.0469, 0.4266], ["La", 0.0503, 0.3454, 0.49], ["N", 0.8494, 0.002, 0.8172], ["O", 0.5267, 0.8205, 0.2919], ["O", 0.7347, 0.5419, 0.3414], ["O", 0.9489, 0.5449, 0.1611], ["La", 0.2687, 0.9632, 0.0018], ["O", 0.1966, 0.114, 0.1339], ["O", 0.1016, 0.3035, 0.029], ["Si", 0.6852, 0.2476, 0.1921], ["Si", 0.9357, 0.5704, 0.0301], ["O", 0.0291, 0.6581, 0.5358]]}, "run_times": ["r²SCAN and HSE06 on the channel in our DFT code, 2 runs (3 to 12 atoms): 17 to 235 s each on 16 vCPUs (AMD EPYC, Intel Xeon).", "melt, quench and vibrations of the glass with PET-MAD, 6 runs (101 atoms): 1,865 to 2,825 s each on 4 vCPUs (AMD EPYC).", "r²SCAN relaxation of the glass in our DFT code, 6 runs (101 atoms): 283 to 578 s each on 16 vCPUs (AMD EPYC, Intel Xeon).", "levels of the glass in our DFT code, once with HSE06 and twice with dielectric-dependent PBE0, 6 runs (101 atoms): 199 to 437 s each on 16 vCPUs (AMD EPYC, Intel Xeon).", "melt and quench of the film with PET-MAD, 16 runs (156 atoms): 2,426 to 2,718 s each on 4 vCPUs (AMD EPYC).", "relaxation of the sheet on the film with PET-MAD and D3, 16 runs (192 atoms): 566 to 838 s each on 4 vCPUs (AMD EPYC).", "r²SCAN+rVV10 relaxation of the stack in our DFT code, 16 runs (192 atoms): 123 to 572 s each on 16 vCPUs (AMD EPYC, Intel Xeon)."]}